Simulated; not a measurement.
{"material": "MgS₀.₆₈₇₅Se₀.₃₁₂₅/Al₀.₄₃₇₅Ga₀.₅₆₂₅As on Ge(110)", "family": "junctions between semiconductors of different families", "design": {"substrate": "Ge", "face": "110", "first": "MgS0.6875Se0.3125", "second": "Al0.4375Ga0.5625As"}, "junction": "MgS₀.₆₈₇₅Se₀.₃₁₂₅/Al₀.₄₃₇₅Ga₀.₅₆₂₅As on Ge(110)", "substrate": "Ge", "face": "110", "method": "VASP. Each layer is strained to the substrate's lattice and relaxed in r²SCAN+rVV10. Its band edges are HSE06's, plus the shift that spin–orbit coupling gives the valence edge in r²SCAN. A superlattice of the two, relaxed in r²SCAN, lines them up. An alloy's conduction edge is the centre of its lowest unfolded valley. Its valence edge comes from the centre of its cell's three top levels, split again by the standard three-band formula, with its parents' calculated splitting under this strain and the cell's own strength of spin–orbit coupling.", "check_against_measurements": {"summary": "Against 14 measured junctions between families, the barrier for holes missed by 0.38 eV on average and by up to 0.75. Ten have germanium or its tin alloy as one side, six of them from one laboratory, and all ten steps came out too large in size. Only two join a III–V to a II–VI, and both came out about 0.2 eV too small. The other two, with silicon and copper chloride, came out 0.6 eV too small, and silicon-rich layers were left out of these rules after that was seen. Ten were measured on (001), where the offset depends on the interface's make-up, and all were calculated on (110). Barriers for electrons missed by 0.34 on average, their changes were no better than predicting none, and the gaps weren't scored.", "properties": {"barrier for holes": {"bar": "missed, with values 0.38 eV off on average against a bar of 0.34, though its error in a change is 0.17 where predicting no change has 0.49", "least_change_taken_as_resolved": "0.65 eV"}}, "failed": {"barrier for electrons": "an error in a change of 0.34 eV, against a bar of 0.17 and 0.33 for predicting no change"}}, "limits": "The atoms are at rest and the interfaces abrupt. Each layer is taken as coherent and uniform, whether or not it could be grown so. This method's gaps are mostly too small, by up to about 0.3 eV in cubic III–V compounds, 0.5 in cubic II–VI ones and 0.9 in ZnO, so it can close a narrow gap that is really open. Real interfaces between families mix and dope each other, which is left out. Against the centre of the top levels in cells of 256 atoms, in r²SCAN without spin–orbit coupling, an alloy's valence edge was mostly within 0.04 eV, but up to 0.12 too low in alloys of very unlike anions, whose highest, partly localised level lay up to 0.18 above it. The small cell also mixes the valleys, so the conduction edge can lie 0.3 eV above the cell's lowest level, and is then uncertain by about 0.1.", "definition": "A barrier is the step in energy that a carrier meets in passing from the first layer into the second, as the mean of the superlattice's two interfaces. For electrons it is the second layer's conduction edge less the first's, and for holes the first layer's valence edge less the second's.", "barriers_eV": {"HSE06": {"electrons": 0.073, "holes": -2.1}, "HSE06 with spin–orbit coupling": {"electrons": 0.073, "holes": -2.142}}, "alignment_as_calculated": "of type II, with electrons in the first layer and holes in the second, whose edges lie 1.85 eV apart, though its smaller barrier is near enough to zero for the method's error to change the type", "first_layer": {"material": "MgS0.6875Se0.3125", "cell": "one special quasirandom structure of 32 atoms", "unstrained_a_by_Vegards_law_A": 5.737, "mean_strain_in_plane_percent": -1.52, "strain_along_growth_axis_percent": 1.42, "mean_tensile_stress_in_plane_GPa": -1.3, "mean_bond_lengths_A": {"Mg–S": 2.444, "Mg–Se": 2.534}, "band_gap_eV": {"HSE06": 4.05, "HSE06 with spin–orbit coupling": 3.992}, "HSE06_valleys_above_conduction_edge_eV": {"Γ": [0.0], "X": [0.36, 0.36, 0.31], "Δ": [0.56, 0.56, 0.52], "L": [1.75, 1.75, 1.61, 1.61]}, "splitting_of_top_two_valence_bands_from_its_parents_under_this_strain_eV": 0.094, "small_cells_own_highest_level_above_the_valence_edge_eV": 0.042, "structure_before_relaxing": {"cell_A": [[7.99, 0.0, 0.0], [0.0, 11.3, 0.0], [0.0, 0.0, 8.188]], "symbols": ["Mg", "S", "Mg", "S", "Mg", "Se", "Mg", "S", "Mg", "S", "Mg", "S", "Mg", "S", "Mg", "Se", "Mg", "S", "Mg", "S", "Mg", "S", "Mg", "S", "Mg", "S", "Mg", "Se", "Mg", "Se", "Mg", "Se"], "positions_A": [[0.0, 0.0, 1.024], [0.0, 1.412, 3.071], [1.998, 2.825, 3.071], [1.998, 4.238, 1.024], [0.0, 0.0, 5.118], [0.0, 1.412, 7.165], [1.998, 2.825, 7.165], [1.998, 4.238, 5.118], [0.0, 5.65, 1.024], [0.0, 7.062, 3.071], [1.998, 8.475, 3.071], [1.998, 9.888, 1.024], [0.0, 5.65, 5.118], [0.0, 7.062, 7.165], [1.998, 8.475, 7.165], [1.998, 9.888, 5.118], [3.995, 0.0, 1.024], [3.995, 1.412, 3.071], [5.993, 2.825, 3.071], [5.993, 4.238, 1.024], [3.995, 0.0, 5.118], [3.995, 1.412, 7.165], [5.993, 2.825, 7.165], [5.993, 4.238, 5.118], [3.995, 5.65, 1.024], [3.995, 7.062, 3.071], [5.993, 8.475, 3.071], [5.993, 9.888, 1.024], [3.995, 5.65, 5.118], [3.995, 7.062, 7.165], [5.993, 8.475, 7.165], [5.993, 9.888, 5.118]]}, "structure_after_relaxing": {"cell_A": [[7.99, 0.0, 0.0], [0.0, 11.3, 0.0], [0.0, 0.0, 8.228]], "symbols": ["Mg", "S", "Mg", "S", "Mg", "Se", "Mg", "S", "Mg", "S", "Mg", "S", "Mg", "S", "Mg", "Se", "Mg", "S", "Mg", "S", "Mg", "S", "Mg", "S", "Mg", "S", "Mg", "Se", "Mg", "Se", "Mg", "Se"], "positions_A": [[0.06, 0.032, 1.092], [0.006, 1.46, 3.073], [1.997, 2.855, 3.087], [1.99, 4.219, 1.057], [0.002, 0.088, 5.081], [0.017, 1.459, 7.214], [2.056, 2.959, 7.199], [1.998, 4.228, 5.114], [-0.002, 5.624, 1.028], [0.008, 6.973, 3.078], [1.998, 8.397, 3.026], [2.006, 9.872, 1.058], [0.002, 5.63, 5.143], [0.016, 6.984, 7.207], [1.939, 8.499, 7.259], [2.009, 9.862, 5.113], [3.937, 0.084, 1.028], [3.989, 1.457, 3.072], [5.994, 2.853, 3.084], [5.999, 4.211, 1.047], [3.993, 0.141, 5.142], [3.979, 1.463, 7.212], [5.935, 2.911, 7.201], [5.991, 4.22, 5.124], [3.996, 5.575, 1.091], [3.986, 6.985, 3.071], [5.992, 8.36, 3.083], [5.985, 9.879, 1.053], [3.993, 5.619, 5.083], [3.98, 6.99, 7.216], [6.053, 8.44, 7.201], [5.981, 9.873, 5.118]]}}, "second_layer": {"material": "Al0.4375Ga0.5625As", "cell": "one special quasirandom structure of 32 atoms", "unstrained_a_by_Vegards_law_A": 5.657, "mean_strain_in_plane_percent": -0.12, "strain_along_growth_axis_percent": 0.05, "mean_tensile_stress_in_plane_GPa": -0.3, "mean_bond_lengths_A": {"Al–As": 2.448, "Ga–As": 2.448}, "band_gap_eV": {"HSE06": 2.024, "HSE06 with spin–orbit coupling": 1.923}, "HSE06_valleys_above_conduction_edge_eV": {"Γ": [0.0], "X": [0.03, 0.03, 0.01], "Δ": [0.09, 0.09, 0.07], "L": [0.17, 0.17, 0.17, 0.17]}, "splitting_of_top_two_valence_bands_from_its_parents_under_this_strain_eV": 0.01, "small_cells_own_highest_level_above_the_valence_edge_eV": -0.002, "structure_before_relaxing": {"cell_A": [[7.99, 0.0, 0.0], [0.0, 11.3, 0.0], [0.0, 0.0, 8.006]], "symbols": ["Al", "As", "Al", "As", "Ga", "As", "Ga", "As", "Al", "As", "Al", "As", "Ga", "As", "Al", "As", "Al", "As", "Ga", "As", "Ga", "As", "Ga", "As", "Ga", "As", "Al", "As", "Ga", "As", "Ga", "As"], "positions_A": [[0.0, 0.0, 1.001], [0.0, 1.412, 3.002], [1.998, 2.825, 3.002], [1.998, 4.238, 1.001], [0.0, 0.0, 5.004], [0.0, 1.412, 7.005], [1.998, 2.825, 7.005], [1.998, 4.238, 5.004], [0.0, 5.65, 1.001], [0.0, 7.062, 3.002], [1.998, 8.475, 3.002], [1.998, 9.888, 1.001], [0.0, 5.65, 5.004], [0.0, 7.062, 7.005], [1.998, 8.475, 7.005], [1.998, 9.888, 5.004], [3.995, 0.0, 1.001], [3.995, 1.412, 3.002], [5.993, 2.825, 3.002], [5.993, 4.238, 1.001], [3.995, 0.0, 5.004], [3.995, 1.412, 7.005], [5.993, 2.825, 7.005], [5.993, 4.238, 5.004], [3.995, 5.65, 1.001], [3.995, 7.062, 3.002], [5.993, 8.475, 3.002], [5.993, 9.888, 1.001], [3.995, 5.65, 5.004], [3.995, 7.062, 7.005], [5.993, 8.475, 7.005], [5.993, 9.888, 5.004]]}, "structure_after_relaxing": {"cell_A": [[7.99, 0.0, 0.0], [0.0, 11.3, 0.0], [0.0, 0.0, 8.004]], "symbols": ["Al", "As", "Al", "As", "Ga", "As", "Ga", "As", "Al", "As", "Al", "As", "Ga", "As", "Al", "As", "Al", "As", "Ga", "As", "Ga", "As", "Ga", "As", "Ga", "As", "Al", "As", "Ga", "As", "Ga", "As"], "positions_A": [[-0.002, -0.001, 1.0], [0.001, 1.414, 3.0], [1.999, 2.826, 3.004], [1.996, 4.236, 1.001], [-0.002, 0.004, 5.004], [-0.0, 1.414, 7.005], [1.999, 2.828, 7.0], [1.998, 4.238, 5.002], [-0.0, 5.65, 0.999], [0.001, 7.061, 3.001], [1.997, 8.475, 3.002], [1.998, 9.887, 1.001], [-0.001, 5.65, 5.004], [0.001, 7.063, 7.004], [1.996, 8.479, 7.003], [1.999, 9.888, 5.002], [3.996, -0.001, 1.0], [3.995, 1.412, 3.001], [5.991, 2.825, 3.004], [5.995, 4.235, 1.0], [3.997, 0.005, 5.004], [3.995, 1.413, 7.005], [5.991, 2.826, 7.0], [5.993, 4.237, 5.002], [3.997, 5.646, 0.999], [3.995, 7.062, 3.003], [5.994, 8.471, 3.001], [5.993, 9.886, 1.001], [3.997, 5.648, 5.004], [3.994, 7.063, 7.002], [5.992, 8.474, 7.001], [5.992, 9.886, 5.001]]}}, "superlattice_before_relaxing": {"cell_A": [[7.99, 0.0, 0.0], [0.0, 11.3, 0.0], [0.0, 0.0, 32.465]], "symbols": ["Mg", "S", "Mg", "S", "Mg", "Se", "Mg", "S", "Mg", "S", "Mg", "S", "Mg", "S", "Mg", "Se", "Mg", "S", "Mg", "S", "Mg", "S", "Mg", "S", "Mg", "S", "Mg", "Se", "Mg", "Se", "Mg", "Se", "Mg", "S", "Mg", "S", "Mg", "Se", "Mg", "S", "Mg", "S", "Mg", "S", "Mg", "S", "Mg", "Se", "Mg", "S", "Mg", "S", "Mg", "S", "Mg", "S", "Mg", "S", "Mg", "Se", "Mg", "Se", "Mg", "Se", "Al", "As", "Al", "As", "Ga", "As", "Ga", "As", "Al", "As", "Al", "As", "Ga", "As", "Al", "As", "Al", "As", "Ga", "As", "Ga", "As", "Ga", "As", "Ga", "As", "Al", "As", "Ga", "As", "Ga", "As", "Al", "As", "Al", "As", "Ga", "As", "Ga", "As", "Al", "As", "Al", "As", "Ga", "As", "Al", "As", "Al", "As", "Ga", "As", "Ga", "As", "Ga", "As", "Ga", "As", "Al", "As", "Ga", "As", "Ga", "As"], "positions_A": [[0.06, 0.032, 1.092], [0.006, 1.46, 3.073], [1.997, 2.855, 3.087], [1.99, 4.219, 1.057], [0.002, 0.088, 5.081], [0.017, 1.459, 7.214], [2.056, 2.959, 7.199], [1.998, 4.228, 5.114], [7.989, 5.624, 1.028], [0.008, 6.973, 3.078], [1.998, 8.397, 3.026], [2.006, 9.872, 1.058], [0.002, 5.63, 5.143], [0.016, 6.984, 7.207], [1.939, 8.499, 7.259], [2.009, 9.862, 5.113], [3.937, 0.084, 1.028], [3.989, 1.457, 3.072], [5.994, 2.853, 3.084], [5.999, 4.211, 1.047], [3.993, 0.141, 5.142], [3.979, 1.463, 7.212], [5.935, 2.911, 7.201], [5.991, 4.22, 5.124], [3.996, 5.575, 1.091], [3.986, 6.985, 3.071], [5.992, 8.36, 3.083], [5.985, 9.879, 1.053], [3.993, 5.619, 5.083], [3.98, 6.99, 7.216], [6.053, 8.44, 7.201], [5.981, 9.873, 5.118], [0.06, 0.032, 9.32], [0.006, 1.46, 11.301], [1.997, 2.855, 11.315], [1.99, 4.219, 9.286], [0.002, 0.088, 13.31], [0.017, 1.459, 15.442], [2.056, 2.959, 15.428], [1.998, 4.228, 13.342], [7.989, 5.624, 9.256], [0.008, 6.973, 11.307], [1.998, 8.397, 11.254], [2.006, 9.872, 9.286], [0.002, 5.63, 13.372], [0.016, 6.984, 15.436], [1.939, 8.499, 15.487], [2.009, 9.862, 13.342], [3.937, 0.084, 9.257], [3.989, 1.457, 11.3], [5.994, 2.853, 11.312], [5.999, 4.211, 9.276], [3.993, 0.141, 13.371], [3.979, 1.463, 15.441], [5.935, 2.911, 15.43], [5.991, 4.22, 13.352], [3.996, 5.575, 9.32], [3.986, 6.985, 11.3], [5.992, 8.36, 11.311], [5.985, 9.879, 9.281], [3.993, 5.619, 13.311], [3.98, 6.99, 15.444], [6.053, 8.44, 15.43], [5.981, 9.873, 13.347], [7.989, 11.299, 17.457], [0.001, 1.414, 19.457], [1.999, 2.826, 19.461], [1.996, 4.236, 17.458], [7.989, 0.004, 21.461], [7.99, 1.414, 23.462], [1.999, 2.828, 23.457], [1.998, 4.238, 21.459], [7.99, 5.65, 17.456], [0.001, 7.061, 19.458], [1.997, 8.475, 19.459], [1.998, 9.887, 17.458], [7.989, 5.65, 21.461], [0.001, 7.063, 23.461], [1.996, 8.479, 23.46], [1.999, 9.888, 21.459], [3.996, 11.299, 17.457], [3.995, 1.412, 19.458], [5.991, 2.825, 19.461], [5.995, 4.235, 17.457], [3.997, 0.005, 21.461], [3.995, 1.413, 23.462], [5.991, 2.826, 23.457], [5.993, 4.237, 21.459], [3.997, 5.646, 17.456], [3.995, 7.062, 19.46], [5.994, 8.471, 19.458], [5.993, 9.886, 17.458], [3.997, 5.648, 21.461], [3.994, 7.063, 23.459], [5.992, 8.474, 23.458], [5.992, 9.886, 21.458], [7.989, 11.299, 25.461], [0.001, 1.414, 27.461], [1.999, 2.826, 27.464], [1.996, 4.236, 25.462], [7.989, 0.004, 29.465], [7.99, 1.414, 31.466], [1.999, 2.828, 31.461], [1.998, 4.238, 29.463], [7.99, 5.65, 25.46], [0.001, 7.061, 27.462], [1.997, 8.475, 27.463], [1.998, 9.887, 25.462], [7.989, 5.65, 29.465], [0.001, 7.063, 31.465], [1.996, 8.479, 31.464], [1.999, 9.888, 29.463], [3.996, 11.299, 25.461], [3.995, 1.412, 27.462], [5.991, 2.825, 27.465], [5.995, 4.235, 25.461], [3.997, 0.005, 29.465], [3.995, 1.413, 31.465], [5.991, 2.826, 31.461], [5.993, 4.237, 29.463], [3.997, 5.646, 25.46], [3.995, 7.062, 27.463], [5.994, 8.471, 27.462], [5.993, 9.886, 25.462], [3.997, 5.648, 29.465], [3.994, 7.063, 31.463], [5.992, 8.474, 31.462], [5.992, 9.886, 29.462]]}, "superlattice_after_relaxing": {"cell_A": [[7.99, 0.0, 0.0], [0.0, 11.3, 0.0], [0.0, 0.0, 32.465]], "symbols": ["Mg", "S", "Mg", "S", "Mg", "Se", "Mg", "S", "Mg", "S", "Mg", "S", "Mg", "S", "Mg", "Se", "Mg", "S", "Mg", "S", "Mg", "S", "Mg", "S", "Mg", "S", "Mg", "Se", "Mg", "Se", "Mg", "Se", "Mg", "S", "Mg", "S", "Mg", "Se", "Mg", "S", "Mg", "S", "Mg", "S", "Mg", "S", "Mg", "Se", "Mg", "S", "Mg", "S", "Mg", "S", "Mg", "S", "Mg", "S", "Mg", "Se", "Mg", "Se", "Mg", "Se", "Al", "As", "Al", "As", "Ga", "As", "Ga", "As", "Al", "As", "Al", "As", "Ga", "As", "Al", "As", "Al", "As", "Ga", "As", "Ga", "As", "Ga", "As", "Ga", "As", "Al", "As", "Ga", "As", "Ga", "As", "Al", "As", "Al", "As", "Ga", "As", "Ga", "As", "Al", "As", "Al", "As", "Ga", "As", "Al", "As", "Al", "As", "Ga", "As", "Ga", "As", "Ga", "As", "Ga", "As", "Al", "As", "Ga", "As", "Ga", "As"], "positions_A": [[0.056, -0.044, 1.076], [0.013, 1.337, 3.078], [1.996, 2.739, 3.061], [1.996, 4.108, 1.006], [0.005, -0.053, 5.066], [0.008, 1.309, 7.206], [2.054, 2.794, 7.182], [1.992, 4.082, 5.104], [7.985, 5.525, 1.042], [0.012, 6.829, 3.113], [1.998, 8.24, 2.995], [2.0, 9.746, 1.018], [0.007, 5.496, 5.165], [0.015, 6.846, 7.217], [1.936, 8.351, 7.23], [2.006, 9.716, 5.077], [3.941, -0.034, 1.111], [3.984, 1.335, 3.132], [5.995, 2.714, 3.061], [5.994, 4.097, 1.017], [3.988, -0.009, 5.172], [3.986, 1.32, 7.226], [5.936, 2.778, 7.184], [5.998, 4.082, 5.104], [4.001, 5.516, 1.011], [3.982, 6.832, 3.062], [5.991, 8.194, 3.063], [5.991, 9.761, 1.047], [3.99, 5.46, 5.066], [3.979, 6.846, 7.196], [6.054, 8.292, 7.179], [5.983, 9.728, 5.089], [0.058, -0.107, 9.32], [0.009, 1.325, 11.296], [1.996, 2.725, 11.286], [1.993, 4.082, 9.26], [0.002, -0.069, 13.282], [-0.001, 1.331, 15.433], [2.066, 2.827, 15.408], [1.996, 4.082, 13.318], [7.99, 5.487, 9.258], [0.016, 6.834, 11.31], [1.999, 8.266, 11.202], [2.003, 9.736, 9.248], [0.004, 5.492, 13.371], [0.0, 6.883, 15.45], [1.94, 8.399, 15.463], [2.001, 9.713, 13.288], [3.936, -0.063, 9.261], [3.985, 1.314, 11.305], [5.993, 2.705, 11.269], [5.998, 4.08, 9.255], [3.992, -0.036, 13.351], [3.995, 1.305, 15.444], [5.923, 2.829, 15.394], [5.994, 4.084, 13.298], [3.996, 5.448, 9.312], [3.98, 6.846, 11.299], [5.993, 8.208, 11.286], [5.985, 9.733, 9.263], [3.991, 5.469, 13.304], [3.996, 6.901, 15.431], [6.051, 8.395, 15.481], [5.988, 9.719, 13.32], [7.989, 11.363, 17.528], [0.003, 1.558, 19.464], [1.994, 2.976, 19.48], [1.985, 4.336, 17.472], [7.989, 0.147, 21.468], [7.991, 1.559, 23.47], [1.998, 2.977, 23.476], [1.998, 4.384, 21.478], [7.99, 5.73, 17.481], [0.0, 7.224, 19.428], [1.996, 8.646, 19.469], [2.002, 10.007, 17.454], [7.99, 5.801, 21.443], [0.002, 7.207, 23.457], [1.996, 8.627, 23.484], [2.0, 10.031, 21.484], [3.997, 11.391, 17.454], [3.992, 1.561, 19.425], [5.996, 2.97, 19.48], [6.004, 4.334, 17.464], [3.996, 0.152, 21.444], [3.994, 1.558, 23.456], [5.992, 2.974, 23.478], [5.994, 4.383, 21.478], [3.996, 5.675, 17.601], [3.994, 7.232, 19.48], [5.994, 8.642, 19.471], [5.988, 10.007, 17.462], [3.997, 5.796, 21.472], [3.992, 7.209, 23.471], [5.992, 8.618, 23.476], [5.991, 10.031, 21.482], [7.989, 11.445, 25.467], [0.001, 1.558, 27.464], [2.0, 2.969, 27.485], [1.995, 4.381, 25.484], [7.993, 0.163, 29.475], [7.998, 1.512, 31.5], [1.998, 2.893, 31.404], [1.998, 4.394, 29.481], [7.99, 5.798, 25.462], [0.0, 7.21, 27.463], [1.997, 8.624, 27.497], [1.998, 10.033, 25.49], [7.996, 5.815, 29.48], [0.018, 7.155, 31.509], [1.998, 8.566, 31.466], [1.998, 10.037, 29.51], [3.997, 11.446, 25.461], [3.995, 1.554, 27.467], [5.991, 2.971, 27.496], [5.996, 4.38, 25.486], [3.993, 0.162, 29.484], [3.988, 1.509, 31.514], [5.993, 2.878, 31.417], [5.992, 4.399, 29.498], [3.997, 5.79, 25.468], [3.995, 7.211, 27.464], [5.994, 8.621, 27.476], [5.993, 10.034, 25.477], [3.99, 5.815, 29.472], [3.978, 7.157, 31.496], [5.993, 8.497, 31.367], [5.993, 10.043, 29.476]]}, "run_times": ["r²SCAN+rVV10 relaxation of a strained layer in VASP, 2 runs (32 atoms): 601 to 4,178 s each on 16 vCPUs (AMD EPYC, Intel Xeon).", "r²SCAN and HSE06 levels of a strained layer in VASP, 2 runs (32 atoms): 834 to 1,482 s each on 16 vCPUs (AMD EPYC).", "r²SCAN levels of a strained layer, without and with spin–orbit coupling, in VASP, 2 runs (32 atoms): 638 to 713 s each on 16 vCPUs (AMD EPYC).", "r²SCAN relaxation of the superlattice in VASP (128 atoms): 3,560 s on 60 vCPUs (Intel Xeon)."]}